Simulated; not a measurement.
{"formula": "SrCd2Sb2", "space_group": "P-3m1", "property": "an insulator's quasiparticle gap, with spin–orbit coupling", "method": {"name": "G₀W₀ with spin–orbit coupling, starting from the crystal as relaxed in r²SCAN+rVV10", "program": "dft", "run_in": "G₀W₀ with spin–orbit coupling", "as_run": ["G₀W₀ from r²SCAN, by the DFT code, on the structure that r²SCAN+rVV10 relaxed in the DFT code, with the screening's full dependence on frequency and without phonons. Each band edge is then moved as spin–orbit coupling moves it in r²SCAN."], "by_quantity": ["band gap, least direct gap: G₀W₀ from r²SCAN, plus r²SCAN's shift by spin–orbit coupling"], "in_general": "One step of many-body perturbation theory corrects the band edges, usually r²SCAN's. With elements beyond Ni, each then moves as spin–orbit coupling moves it in r²SCAN. Excitons and phonons are left out. On 23 heavy-atom crystals it missed measured gaps by 0.2 eV on average and 0.9 at worst, mostly too wide. Beyond those, CsF's was 0.8 too narrow. Copper's filled d levels make gaps about 1 eV too narrow, probably partly because our basis is incomplete. The DFT code calculates the quasiparticle levels, and r²SCAN's with and without the coupling. Our own scripts extrapolate the first in plane waves and k-points, interpolate them onto the crystal's denser bands, and add the coupling's effect.", "caveats": ["No parameter was fitted to measurement, but r²SCAN is G₀W₀'s usual start here because it came nearest to measured gaps in tests, which may have included this crystal."]}, "notes": ["G₀W₀ from r²SCAN, by the DFT code, on the structure that r²SCAN+rVV10 relaxed in the DFT code, with the screening's full dependence on frequency and without phonons. Each band edge is then moved as spin–orbit coupling moves it in r²SCAN."], "caution": "Some of these results are doubtful; see the notes after them.", "structure": {"cell": {"a": 4.723, "c": 7.816}, "sites": [["Sr", "1a", 0, 0, 0], ["Cd", "2d", "1/3", "2/3", 0.3691], ["Sb", "2d", "1/3", "2/3", 0.7496]], "relaxed_in": "r²SCAN+rVV10", "starting_structure": "a measured one from the Crystallography Open Database"}, "values": {"band_gap_by_G₀W₀_plus_r²SCAN's_shift_by_spin–orbit_coupling_in_eV": 0.47, "least_direct_gap_by_G₀W₀_plus_r²SCAN's_shift_by_spin–orbit_coupling_in_eV": 0.55, "excess_of_the_least_direct_gap_over_the_band_gap_by_G₀W₀_plus_r²SCAN's_shift_by_spin–orbit_coupling_in_eV": 0.08}, "notes_on_the_results": {"notes": ["Band gap in G₀W₀, with spin–orbit coupling: 0.47 eV, indirect, from Γ to a point near k = (0, 0, 0.18). At their nearest, the two edges' k-points lie 0.14 Å⁻¹ apart. The least direct gap is 0.55 eV, at Γ. Here k is in the reciprocal axes of the conventional cell. Without the coupling the band gap is 0.68 eV. The steps and the error that follow are of that gap.", "In r²SCAN without rVV10, G₀W₀'s two edge states lie 0.39 eV apart. With bare exact exchange in place of r²SCAN's exchange and correlation they would lie 4.7 eV apart, so screening takes back 4.0 eV. The quasiparticles' weights Z are 0.76 at the top and 0.77 at the bottom.", "Convergence: 108 k-points, with the screening and the empty bands cut off at 100 eV, give an unconverged 0.66 eV. Extrapolating the mesh, from 64 and 108 points, changes that by +0.04 eV. Extrapolating the basis, by runs with harder PAW files and cutoffs of up to 260 eV on a coarser mesh, and by a remainder that is fitted to higher cutoffs in small cells, changes it by −0.02 eV. An edge lies between the mesh's points, where the correction is interpolated. The numerical error is about ±0.07 eV, mostly from the basis.", "With the coupling, r²SCAN's least direct gap is 0.25 eV. Its bands are taken not to be inverted, since the states on the gap's two sides don't exchange their weights on the elements."], "on_the_method": {"caveats": ["An edge lies between the mesh's points, where the correction is interpolated. The numerical error is about ±0.07 eV, mostly from the basis."], "uncertainty_of_the_calculation": {"band gap": "0.07 eV"}}}, "run_times": {"this_calculation": ["G₀W₀@r²SCAN quasiparticle energies with their ground state, 5 runs (5 atoms): from 8 s (4 k-points, 383 bands, 100 eV screening cutoff) to 35 s (4 k-points, 1,484 bands, 260 eV screening cutoff) on 4 vCPUs (Intel Xeon), summing to 1.7 min.", "G₀W₀@r²SCAN quasiparticle energies with their ground state (5 atoms, 108 k-points, 383 bands, 100 eV screening cutoff): 21 s on 16 vCPUs (Intel Xeon).", "r²SCAN+rVV10 single point with band energies, 2 runs (5 atoms, 196 k-points): 10 s (bands at 3 k-points) and 13 s (bands at 25 k-points) on 4 vCPUs (Intel Xeon).", "r²SCAN single point, 2 runs (5 atoms): 5 s (75 k-points) and 6 s (288 k-points) on 4 vCPUs (AMD EPYC).", "r²SCAN single point with band energies, 7 runs (5 atoms): from 6 s (196 k-points, bands at 18 k-points) to 13 s (196 k-points, bands at 117 k-points) on 4 vCPUs, summing to 56 s.", "r²SCAN+SOC single point with band energies (5 atoms, 144 k-points, with a search for the band edges over many further k-points): 14 s on 16 vCPUs (Intel Xeon).", "r²SCAN+SOC single point with band energies (5 atoms, 144 k-points, bands at 8 k-points): 21 s on 4 vCPUs (Intel Xeon).", "Together these used 23 vCPU-minutes."]}}